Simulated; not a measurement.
{"formula": "WO3", "space_group": "P-42_1m", "property": "phonon spectrum", "method": {"name": "harmonic phonons by finite displacements in r²SCAN", "program": "Our DFT code for the forces and phonopy 4.13 for the interpolation, with our own scripts for the force constants and sums", "known_error": "In our tests of r²SCAN, 11 of 136 crystals with a measured structure had an imaginary mode, and in 7 crystals whose lowest mode was at 20i to 73i cm⁻¹, VASP's lay within 9 cm⁻¹ of it."}, "notes": ["The force constants are from frozen waves at 6 distinct wavevectors, on a superlattice that is at least 7 Å across.", "The LO–TO splitting is from Born charges and ε∞ found by perturbation theory in our DFT code with r²SCAN.", "The optical frequencies at Γ are without the shift of the longitudinal modes.", "The zone's boundary is listed only where a wave doubles the cell.", "The dispersion's lines are in the reciprocal axes of the conventional cell, and run from Γ up to the wave that doubles the primitive cell. A point with * is interpolated, which is least sure for the lowest branches, and can make a real mode imaginary. At ζ = 0 the longitudinal modes have their shift for that direction. On a superlattice under 10 Å across, a low mode with * can be off by half or more, as one was in our test of HfVGe. Only the lowest and the highest modes are listed, and … stands for the rest.", "A negative frequency is an imaginary one.", "The values leave out spin–orbit coupling.", "The remaining notes are on the crystal's structure and ground state.", "A crystal with this formula and space group has been made, but this one began from another, predicted structure, and needn't have the same arrangement of atoms.", "The gap in r²SCAN is typically 20 to 30% too narrow, by our tests.", "With spin–orbit coupling a gap in r²SCAN is usually too narrow, so it needn't be nearer the real one than the gap without."], "caution": "Some of these results are doubtful; see the notes after them.", "structure": {"cell": {"a": 12.007, "c": 3.97}, "sites": [["W", "2c", 0, 0.5, 0.0831], ["W", "8f", 0.0767, 0.207, 0.9293], ["O", "2c", 0, 0.5, 0.5208], ["O", "4e", 0.2879, 0.7879, 0.0163], ["O", "8f", 0.0031, 0.3446, 0.0073], ["O", "8f", 0.0689, 0.8579, 0.9958], ["O", "8f", 0.0761, 0.2069, 0.491]], "relaxed_in": "r²SCAN", "starting_structure": "a calculated one from the Alexandria database"}, "values": {"has_imaginary_modes": true, "most_imaginary_frequency_cm-1": -32, "most_imaginary_at": "R", "highest_frequency_cm-1": 1072, "optical_frequencies_at_gamma_cm-1": [33, 33, 58, 60, 64, 70, 71, 71, 90, 90, 101, 102, 122, 123, 123, 132, 137, 137, 168, 168, 168, 170, 198, 201, 203, 209, 218, 218, 226, 228, 228, 233, 234, 234, 243, 265, 265, 268, 269, 274, 274, 277, 279, 281, 281, 283, 283, 293, 294, 303, 303, 303, 305, 305, 306, 312, 318, 318, 322, 326, 326, 328, 332, 334, 334, 338, 343, 348, 349, 350, 350, 355, 355, 373, 373, 384, 393, 393, 410, 431, 461, 461, 461, 474, 474, 494, 504, 573, 592, 592, 608, 608, 619, 626, 626, 654, 658, 662, 824, 824, 824, 824, 827, 828, 828, 829, 843, 844, 951, 963, 987, 987, 994, 994, 998, 1020, 1029], "highest_longitudinal_frequency_at_gamma_cm-1": 1031, "frequencies_at_zone_boundary_cm-1": {"R": [-32, -32, -17, -17, 44, 44, 72, 72, 80, 80, 111, 111, 118, 118, 123, 123, 128, 128, 134, 134, 156, 156, 157, 157, 167, 167, 177, 177, 184, 184, 186, 186, 194, 194, 211, 211, 214, 214, 226, 226, 236, 236, 244, 244, 257, 257, 265, 265, 271, 271, 280, 280, 301, 301, 304, 304, 314, 314, 336, 336, 343, 343, 355, 355, 372, 372, 380, 380, 385, 385, 390, 390, 401, 401, 413, 413, 419, 419, 421, 421, 423, 423, 430, 430, 444, 444, 470, 470, 493, 493, 557, 557, 581, 581, 595, 595, 627, 627, 636, 636, 679, 679, 797, 797, 824, 824, 849, 849, 870, 870, 1037, 1037, 1046, 1046, 1050, 1050, 1059, 1059, 1068, 1068], "X": [-28, -28, 38, 38, 59, 59, 71, 71, 87, 87, 91, 91, 95, 95, 111, 111, 117, 117, 128, 128, 170, 170, 178, 178, 191, 191, 205, 205, 208, 208, 209, 209, 224, 224, 241, 241, 258, 258, 266, 266, 269, 269, 272, 272, 279, 279, 279, 279, 291, 291, 294, 294, 301, 301, 312, 312, 314, 314, 319, 319, 324, 324, 329, 329, 334, 334, 336, 336, 344, 344, 350, 350, 351, 351, 364, 364, 371, 371, 385, 385, 416, 416, 447, 447, 470, 470, 473, 473, 499, 499, 580, 580, 600, 600, 618, 618, 648, 648, 659, 659, 824, 824, 824, 824, 827, 827, 829, 829, 844, 844, 941, 941, 968, 968, 993, 993, 1004, 1004, 1023, 1023], "A": [-24, -24, 12, 12, 41, 41, 68, 68, 72, 72, 87, 87, 115, 115, 119, 119, 148, 148, 149, 149, 152, 152, 165, 165, 166, 166, 175, 175, 184, 184, 185, 185, 194, 194, 205, 205, 208, 208, 227, 227, 236, 236, 240, 240, 257, 257, 262, 262, 274, 274, 290, 290, 310, 310, 311, 311, 320, 320, 336, 336, 338, 338, 353, 353, 358, 358, 377, 377, 389, 389, 400, 400, 405, 405, 407, 407, 409, 409, 426, 426, 428, 428, 429, 429, 439, 439, 475, 475, 492, 492, 550, 550, 583, 583, 591, 591, 631, 631, 637, 637, 732, 732, 738, 738, 836, 836, 856, 856, 865, 865, 1037, 1037, 1043, 1043, 1051, 1051, 1063, 1063, 1065, 1065], "Z": [-24, -24, -5, -5, 42, 42, 61, 69, 71, 74, 84, 84, 115, 117, 119, 119, 135, 145, 145, 149, 157, 157, 159, 161, 165, 167, 167, 175, 175, 180, 184, 184, 184, 197, 201, 221, 224, 224, 228, 228, 229, 234, 244, 244, 246, 246, 266, 266, 267, 280, 281, 281, 287, 291, 291, 291, 320, 320, 326, 331, 346, 352, 359, 359, 361, 362, 362, 381, 381, 386, 388, 406, 408, 410, 412, 412, 417, 423, 423, 424, 426, 427, 427, 436, 438, 438, 467, 467, 490, 499, 550, 573, 573, 590, 590, 599, 604, 604, 633, 634, 641, 769, 777, 812, 812, 833, 833, 853, 861, 878, 1037, 1038, 1048, 1048, 1048, 1052, 1052, 1059, 1066, 1072], "M": [-22, -22, 49, 49, 55, 55, 63, 63, 66, 66, 95, 95, 104, 104, 109, 109, 115, 115, 143, 143, 158, 158, 175, 175, 182, 182, 208, 208, 212, 212, 217, 217, 217, 217, 235, 235, 248, 248, 258, 258, 270, 270, 274, 274, 277, 277, 279, 279, 293, 293, 298, 298, 307, 307, 311, 311, 312, 312, 320, 320, 326, 326, 333, 333, 334, 334, 341, 341, 348, 348, 349, 349, 363, 363, 365, 365, 367, 367, 370, 370, 414, 414, 447, 447, 464, 464, 480, 480, 499, 499, 571, 571, 603, 603, 611, 611, 654, 654, 658, 658, 823, 823, 824, 824, 828, 828, 828, 828, 844, 844, 949, 949, 957, 957, 991, 991, 1014, 1014, 1019, 1019]}, "dispersion_cm-1": {"(ζ, 0, 0)": {"ζ = 0": [0, 0, 0, 33, 58, 60, 64, 68, 70, 71, 76, 90, 96, 101, 102, 122, 123, "…", 994, 998, 998, 1020, 1029], "ζ = 1/4*": [19, 19, 20, 34, 50, 55, 65, 67, 76, 80, 87, 91, 95, 101, 105, "…", 997, 998, 1004, 1020, 1028], "ζ = 11/24*": [-28, -26, 35, 41, 56, 61, 70, 71, 86, 88, 88, 94, 95, 95, 111, "…", 993, 1004, 1005, 1022, 1024], "ζ = 1/2": [-28, -28, 38, 38, 59, 59, 71, 71, 87, 87, 91, 91, 95, 95, 111, 111, 117, 117, 128, 128, 170, 170, 178, 178, 191, 191, 205, 205, 208, 208, "…", 941, 941, 968, 968, 993, 993, 1004, 1004, 1023, 1023]}, "(ζ, ζ, 0)": {"ζ = 0": [0, 0, 0, 33, 58, 60, 64, 68, 70, 71, 76, 90, 96, 101, 102, 122, 123, "…", 994, 998, 998, 1020, 1029], "ζ = 1/4*": [-27, 26, 28, 54, 55, 56, 59, 69, 72, 84, 90, 91, 99, 101, 104, "…", 993, 1005, 1008, 1019, 1026], "ζ = 1/2": [-22, -22, 49, 49, 55, 55, 63, 63, 66, 66, 95, 95, 104, 104, 109, 109, 115, 115, 143, 143, 158, 158, 175, 175, 182, 182, 208, 208, 212, 212, "…", 949, 949, 957, 957, 991, 991, 1014, 1014, 1019, 1019]}, "(0, 0, ζ)": {"ζ = 0": [0, 0, 0, 33, 33, 58, 60, 64, 70, 71, 71, 90, 90, 101, 102, 122, 123, 123, 132, 137, 137, 168, "…", 994, 994, 998, 1007, 1020, 1031], "ζ = 1/4*": [24, 24, 59, 64, 64, 67, 106, 107, 110, 110, 115, 115, 118, 121, 129, 131, 131, 147, 147, 147, 150, "…", 1017, 1017, 1018, 1025, 1036, 1043], "ζ = 1/2": [-24, -24, -5, -5, 42, 42, 61, 69, 71, 74, 84, 84, 115, 117, 119, 119, 135, 145, 145, 149, 157, 157, "…", 1048, 1048, 1052, 1052, 1059, 1066, 1072]}}, "density_of_states": {"bin_width_cm-1": 100, "percent_of_modes": [8, 18, 19, 19, 11, 4, 5, 1, 6, 2, 6], "percent_imaginary": 0.7}, "mean_frequency_cm-1": null, "zero_point_energy_meV_per_atom": null, "vibrational_entropy_J_per_K_mol_atoms": null, "isochoric_heat_capacity_J_per_K_mol_atoms": null}, "ground_state": {"method": "r²SCAN", "program": "our DFT code", "energy_above_hull_meV_per_atom": 10, "magnetic_order": "none"}, "notes_on_the_results": {"notes": ["There are imaginary modes at 5 of the 6 wavevectors that were calculated. The lowest calculated mode is 32i cm⁻¹ at R. It has 94% of its kinetic energy on O. O moves furthest. So the crystal would distort at 0 K, unless zero-point motion prevents it. Heat can make such a structure stable, which harmonic phonons can't show.", "The sums over the modes don't count as values, since they need every mode to be real. With every imaginary mode, which is 0.7% of all, taken as a real one of the same size, the sums over the zone give a mean frequency of 399 cm⁻¹, a zero-point energy of 74.1 meV per atom, and at 298 K an entropy of 19.7 and a heat capacity of 18.2 J/(K·mol of atoms). The lowest gap in the spectrum runs from 480 to 490 cm⁻¹.", "The remaining notes are on the crystal's structure and ground state.", "The crystal lies 10 meV per atom above another structure of this formula, a measured one (COD 2106293) in space group P-1.", "The ground state's band edges weren't searched for again with spin–orbit coupling, so its gap with that may be too wide."]}, "run_times": {"this_property": ["Our DFT code, r²SCAN single point (40 atoms, 48 k-points): 63 s on 4 vCPUs (Intel Xeon).", "Our DFT code, r²SCAN single point, 140 runs: from 27 s (40 atoms, 48 k-points) to 2.8 min (80 atoms, 24 k-points) on 16 vCPUs (Intel Xeon), summing to 3.1 h.", "Our DFT code, r²SCAN DFPT permittivity and Born charges with their ground state (40 atoms, 32 k-points, further k-points of its own for the field's response): 77 s on 16 vCPUs (Intel Xeon).", "phonopy, phonon spectrum and thermal properties from given force constants (40 atoms): 6 s on 4 vCPUs (AMD EPYC).", "phonopy, phonon density of states from given force constants (40 atoms): 3 s on 4 vCPUs (AMD EPYC).", "phonopy, phonon dispersion from given force constants (40 atoms): 2 s on 4 vCPUs (AMD EPYC).", "Together these used 50 vCPU-hours."]}}